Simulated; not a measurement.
{"formula": "SeCl4", "space_group": "C2/c", "property": "relaxed structure and ground state", "method": {"name": "MS2", "program": "VASP 6.6.1", "in_general": "The crystal is relaxed with density functional theory in VASP, a plane-wave PAW code, using MS2, a meta-GGA functional, with spin. DFT starts from a learned potential's guess (PET-MAD or PET-OMat) where that lies near the starting structure, and from the starting structure too where the guess goes far. A few collinear magnetic orders are tried wherever a moment survives, and the relaxation keeps the starting symmetry unless such an order lowers it. All this is at 0 K, for perfectly ordered crystals, without zero-point energy, spin–orbit coupling, a Hubbard U or long-range dispersion forces. VASP gives the energies, forces and stresses, and our own optimiser moves the atoms and the cell, with the stress corrected for the finite cutoff. In our tests, runs on one structure settled in states up to 0.17 eV per atom apart, and volumes were up to 8% too small."}, "structure": {"cell": {"a": 17.291, "b": 10.12, "c": 15.684, "beta": 116.49}, "sites": [["Se", "8f", 0.002, 0.2367, 0.3832], ["Se", "8f", 0.133, 0.4765, 0.8134], ["Cl", "8f", 0.0012, 0.4913, 0.8676], ["Cl", "8f", 0.0022, 0.0196, 0.3723], ["Cl", "8f", 0.1021, 0.2481, 0.0736], ["Cl", "8f", 0.1086, 0.2494, 0.527], ["Cl", "8f", 0.1221, 0.2586, 0.8064], ["Cl", "8f", 0.1207, 0.2523, 0.3083], ["Cl", "8f", 0.2265, 0.489, 0.7541], ["Cl", "8f", 0.229, 0.4837, 0.9641]], "relaxed_in": "MS2", "starting_structure": "a measured one from the Crystallography Open Database", "before_relaxation": {"space_group": "C2/c", "cell": {"a": 16.548, "b": 9.81, "c": 15.029, "beta": 116.95}, "sites": [["Se", "8f", 0.0031, 0.2327, 0.3896], ["Se", "8f", 0.1404, 0.4714, 0.8175], ["Cl", "8f", 0.0012, 0.486, 0.8734], ["Cl", "8f", 0.0019, 0.0126, 0.3757], ["Cl", "8f", 0.1036, 0.2456, 0.0665], ["Cl", "8f", 0.114, 0.2448, 0.5376], ["Cl", "8f", 0.1299, 0.2492, 0.8092], ["Cl", "8f", 0.1309, 0.2475, 0.3143], ["Cl", "8f", 0.2363, 0.4841, 0.7573], ["Cl", "8f", 0.239, 0.4748, 0.9737]]}}, "values": {"volume_Å3_per_atom": 30.71, "density_g_per_cm3": 2.39, "formation_energy_eV_per_atom": -0.388, "band_gap_eV": 3.33, "least_direct_gap_eV": 3.38, "magnetic_order": "none"}, "measured": ["Measured at an unlisted temperature: a = 16.548 Å, b = 9.810 Å, c = 15.029 Å and β = 116.95° (Zeitschrift für Naturforschung B 36, 1516, 1981; COD 7221331). The relaxed volume is 12.9% larger. In the measured cell, the relaxed fractional coordinates put every atom within 0.19 Å of its measured place."], "notes_on_the_results": {"notes": ["Relaxed SeCl₄: space group C2/c, 40 atoms in the primitive cell, 30.71 Å³ per atom, 2.39 g/cm³", "Neighbours: Se1 and Se2 have 6 Cl (3 at 2.19 to 2.21 and 3 at 2.75 to 2.80 Å) [SeCl₃ trigonal pyramid]. Cl1 and Cl6 have 3 Se at 2.75 to 2.80 Å. Cl2, Cl3, Cl4, Cl5, Cl7 and Cl8 have 1 Se at 2.19 to 2.21 Å.", "The strongest bonds, judged by their lengths, form separate Se₄Cl₁₆ groups, and the shortest contact between those is Cl–Cl at 3.81 Å.", "Formation energy: −0.388 eV per atom, from trigonal Se (space group P3_121) and Cl₂ molecules.", "Magnetism: no moments survive from a start with parallel spins.", "Band gap (MS2): 3.33 eV, indirect, from a point near k = (0.68, 0, −0.37) to the zone-boundary point k = (0.5, 0.5, 0). The least direct gap is 3.38 eV, at the zone-boundary point k = (0.5, 0.5, 0). Here k is in the reciprocal axes of the conventional cell."]}, "run_times": {"this_calculation": ["The learned potential PET-MAD, first guess at the structure, which DFT may not use (40 atoms): 12 s on 4 vCPUs (AMD EPYC).", "VASP, MS2 single point (40 atoms, 9 k-points, spin-polarised, light settings): 6.8 min on 16 vCPUs (AMD EPYC).", "The learned potential PET-OMat, finite-difference Hessian to precondition DFT's relaxation, 2 runs (40 atoms): 14 to 22 s each on 4 vCPUs (AMD EPYC).", "VASP, MS2 relaxation (40 atoms, 9 k-points, 5 steps): 14 min on 16 vCPUs (AMD EPYC).", "VASP, MS2 relaxation (40 atoms, 18 k-points, 3 steps): 12 min on 32 vCPUs (AMD EPYC).", "VASP, MS2 single point with band energies (40 atoms, 15 k-points, bands at 76 k-points): 58 min on 16 vCPUs (AMD EPYC).", "Together these used 27 vCPU-hours."]}}